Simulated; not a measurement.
{"property": "binding energies and charge levels of a defect pair", "host": "β-Ga₂O₃", "formula": "Ga2O3", "space_group": "C2/m", "defect": "Ti on a site of Ga next to Zr on a site of Ga", "symbol": "Ti_Ga–Zr_Ga", "method": "The defects' values and the gaps are calculated by DFT, and not measured. The main ones are the hybrid HSE06's, with PBE0's and r²SCAN's beside them where those were obtained. The program is the DFT code, a plane-wave PAW code, at 420 eV, with one mean-value k-point in each supercell. In every functional the cell is held at r²SCAN's lattice, and the host's sites and the distances between them are r²SCAN's. At each charge r²SCAN relaxed many starts in the small cell (sites, bonds made or broken, spins and random moves), and the best of those in the main cell. HSE06 then relaxed the best few at the charges that might be stable, with further starts where a carrier might settle on one atom. PBE0, whose gap is wider, relaxed HSE06's lowest states again. Charged cells have Kumagai and Oba's correction (Phys. Rev. B 89, 195205), by our own code, with the static permittivity. Band edges are the perfect crystal's in the same functional, a hybrid's from a coarse mesh plus r²SCAN's change to a fine one, and they aren't shifted to the measured gap. As a check of the size, r²SCAN's lowest structures were relaxed again in the large cell. There is no spin–orbit coupling, dispersion term or vibrational energy. Each run's spin is collinear and fixed. Open shells with no net spin were tried only on dangling bonds in a covalent crystal, or where some moments had turned over by themselves. Holes on separate anions were mostly tried only with parallel spins, so their net spin is undecided.", "known_error": "Against 60 measured levels of pairs, most of them in Si and none a deep one in an oxide, this method's HSE06 missed by 0.09 eV on average and by at most 0.42, so close levels or spins may be in the wrong order, and 14 of the 60 came out metastable or at or beyond a band's edge. Against 18 measured binding energies HSE06 missed by 0.21 eV on average and by at most 0.74, nearly always binding too strongly. Other functionals' values weren't checked against measurements. Levels in wide-gap oxides and nitrides are probably less sure, since they move with the share of exact exchange. The large cell moved about 95% of r²SCAN's levels and bindings by 0.09 eV or less, though it tends to move a layered host's further. Searching 61 defects again, with three times the random moves, found a lower state in HSE06 for 5 of them, by 0.2 to 0.5 eV, and at 7 of 183 stable charges.", "definitions": "The two parts are nearest neighbours of their kinds of site, and an interstitial lies beside its partner or on an atom beside it. A binding energy is the separate parts' energy less the pair's, so it's positive where they attract. At a fixed charge the parts share it in the cheapest way that their counted states allow, which may leave a hole (h⁺) or an electron (e⁻) to the crystal. At a given Fermi level each has its own stable charge, and electrons come and go at that level. A neutral defect is the lowest of its neutral state and its charged ones with their carriers given to the crystal, at the band's edge or self-trapped. Each charge has the lowest sites, shape and spin that were found for it, so a level may join states on unlike sites. Levels are thermodynamic. Stable charges, structures and unlabelled values are HSE06's. A level at or just beyond an edge is of a localised state, and may lie inside the real gap, above all where HSE06's is too narrow. Another functional's values are for the same charges, from its own valence band, and may lie outside its own gap. They're left out where no such state was obtained in it, or its lowest isn't counted. A state isn't counted if a carrier has over 30% of its weight spread on the far half of the atoms, so shallow, hydrogen-like levels are missing, and such a donor or acceptor shows as charged across the gap. Nor is one in which the host breaks down at an extreme charge, by joining its anions with more holes than the parts bring or by further atoms leaving their sites, though most that have a milder charge's shape do count, as do most pairs with v_O at +2. Such states weren't searched in full. A state's energy is its cell's less the perfect cell's, with its electrons exchanged at the valence band's top and no reservoir for its atoms. Its nearest atoms are in Å from its middle. An atom's moment is the spin in its share of the cell, which can be a neighbour's dangling bond's. A small v is a vacancy.", "band_gap_eV": {"HSE06": 4.18, "PBE0": 4.9, "r2SCAN": 3.03}, "binding_energies": {"at_fixed_charge": [{"reaction": "Ti_Ga(+1) + Zr_Ga(+1) → Ti_Ga–Zr_Ga(+2)", "binding_eV": {"HSE06": -0.29, "PBE0": -0.29, "r2SCAN": -0.27, "r2SCAN_in_the_large_cell": -0.24}}, {"reaction": "Ti_Ga(0) + Zr_Ga(+1) → Ti_Ga–Zr_Ga(+1)", "binding_eV": {"HSE06": 0.09, "PBE0": 0.09, "r2SCAN": 0.12, "r2SCAN_in_the_large_cell": 0.13}}], "by_fermi_level_in_HSE06": [{"fermi_level": "the host's own trapped hole's", "reaction": "Ti_Ga(+1) + Zr_Ga(+1) → Ti_Ga–Zr_Ga(+2)", "binding_eV": {"HSE06": -0.29}}, {"fermi_level": "mid-gap", "reaction": "Ti_Ga(+1) + Zr_Ga(+1) → Ti_Ga–Zr_Ga(+2)", "binding_eV": {"HSE06": -0.29}}, {"fermi_level": "the conduction band's bottom", "reaction": "Ti_Ga(0) + Zr_Ga(+1) → Ti_Ga–Zr_Ga(+1)", "binding_eV": {"HSE06": 0.09}}], "between_neutral_defects_in_HSE06": {"binding_eV": {"HSE06": 0.09}, "with_their_carriers_in_the_crystal": ["Ti_Ga–Zr_Ga(+1)", "Zr_Ga(+1)"]}}, "stable_charges_in_HSE06": [2, 1], "charge_transition_levels": [{"transition": "(+2/+1)", "above_valence_band_eV": {"HSE06": 3.15, "PBE0": 3.53, "r2SCAN": 2.59, "r2SCAN_in_the_large_cell": 2.62}, "below_conduction_band_in_HSE06_eV": 1.03}], "parts_alone": {"Ti_Ga": {"stable_charges_in_HSE06": [1, 0], "charge_transition_levels": [{"transition": "(+1/0)", "above_valence_band_eV": {"HSE06": 3.52, "PBE0": 3.9, "r2SCAN": 2.99, "r2SCAN_in_the_large_cell": 2.99}, "below_conduction_band_in_HSE06_eV": 0.66}]}, "Zr_Ga": {"stable_charges_in_HSE06": [1], "charge_transition_levels": []}}, "states": [{"method": "HSE06", "charge": 2, "stable_for_fermi_levels_eV": [0.0, 3.15], "net_spin_μB": 0, "structure": "One Zr lies on a 6-fold site of Ga, with 6 O at 2.01 to 2.18 Å. One Ti lies on a 6-fold site of Ga, with 6 O at 1.85 to 2.11 Å. Those two atoms are 3.26 Å apart.", "energy_eV": {"HSE06": 868.88}, "of_which_Kumagai_Oba_correction_eV": 0.851, "nearest_atoms": ["Zr 0.89 0.77 1.13", "Ti -0.89 -0.77 -1.13", "O -0.57 -2.23 -2.21", "O -0.57 0.73 -2.20", "O -2.77 -0.75 -1.38", "O 0.52 2.38 2.26", "O 0.53 -0.86 2.26", "O 2.89 0.76 1.40", "O 1.02 -0.76 -0.42", "O -1.01 -2.24 0.36", "O -1.10 0.73 0.35", "O 1.01 2.29 -0.41"], "next_state_found": {"method": "HSE06", "higher_by_eV": {"HSE06": 0.06}, "net_spin_μB": 0, "structure": "One Ti lies on a 6-fold site of Ga, with 6 O at 1.84 to 2.12 Å. One Zr lies on a 6-fold site of Ga, with 6 O at 2.00 to 2.19 Å. Those two atoms are 3.17 Å apart."}}, {"method": "HSE06", "charge": 1, "stable_for_fermi_levels_eV": [3.15, 4.18], "net_spin_μB": 1, "structure": "One Ti lies on a 6-fold site of Ga, with 6 O at 1.96 to 2.17 Å. One Zr lies on a 6-fold site of Ga, with 6 O at 2.00 to 2.18 Å. Those two atoms are 3.09 Å apart. Its largest moments, in μB, are 0.87 on Ti.", "energy_eV": {"HSE06": 872.031}, "of_which_Kumagai_Oba_correction_eV": 0.276, "nearest_atoms": ["Ti 0.00 -1.54 0.04", "Zr 0.00 1.54 -0.04", "O -1.93 -1.47 -0.32", "O 0.36 -3.08 -1.15", "O 0.39 0.00 -1.26", "O 0.36 3.17 -1.20", "O -2.01 1.55 -0.34", "O 1.92 -1.46 0.71", "O -0.14 -3.07 1.45", "O 1.99 1.56 0.71", "O -0.14 0.06 1.49", "O -0.14 3.13 1.46"]}, {"method": "HSE06", "charge": 0, "stable_for_fermi_levels_eV": null, "net_spin_μB": 0, "structure": "One Ti lies on a 6-fold site of Ga, with 6 O at 1.98 to 2.19 Å. One Zr lies on a 6-fold site of Ga, with 6 O at 2.05 to 2.27 Å. Those two atoms are 2.75 Å apart.", "energy_eV": {"HSE06": 877.344}, "of_which_Kumagai_Oba_correction_eV": 0}], "search": {"charges_tried": [0, 1, 2, 3], "r2SCAN_relaxations_in_the_small_cell": 242, "r2SCAN_relaxations_in_the_main_cell": 13, "HSE06_relaxations": 5}, "host_crystal": {"lattice": "relaxed in r²SCAN", "primitive_cell_Å": ["0.0000 3.0389 0.0000", "-1.3883 0.0000 5.6397", "6.1273 -1.5195 0.0024"], "atoms_Å": ["Ga 0.7000 0.0000 1.6630", "Ga 4.0390 1.5195 3.9792", "Ga 3.9246 0.0000 1.0480", "Ga 0.8144 1.5195 4.5941", "O 1.1667 0.0000 3.4363", "O 3.5723 1.5195 2.2059", "O 2.0360 0.0000 0.3591", "O 2.7030 1.5195 5.2830", "O 5.0319 0.0000 4.2674", "O -0.2929 1.5195 1.3748"], "static_permittivity_in_r2SCAN_xx_yy_zz": [10.2, 10.4, 12.2], "supercells": {"small": {"atoms": 80, "nearest_image_Å": 9.5}, "main": {"atoms": 170, "nearest_image_Å": 12.6, "matrix": [[-2, -2, -1], [-4, 1, 0], [1, -1, -2]], "k_point": [0.23, -0.188, -0.083]}, "large": {"atoms": 340, "nearest_image_Å": 16.3}}}, "notes_on_the_results": {"notes_with_values_in_HSE06_unless_they_name_another_method": ["In HSE06 the host traps a hole by itself, 0.24 eV from the band's edge, so a further one that a defect holds no more than 0.05 eV deeper isn't counted."]}, "run_times": ["search of many r²SCAN relaxations, four at a time, in the small cell, 8 runs (80 atoms): 855 to 1,819 s each on 16 vCPUs (AMD EPYC).", "r²SCAN relaxation, in the main cell, 14 runs: 52 to 204 s each on 8 vCPUs (AMD EPYC, Intel Xeon).", "HSE06 band edges, in the primitive cell (10 atoms): 16 s on 32 vCPUs (AMD EPYC).", "r²SCAN band edges, in the primitive cell, 2 runs (10 atoms): 4 to 44 s each on 32 vCPUs (AMD EPYC).", "HSE06 relaxation, in the main cell, 6 runs: 7 to 18 s each on one H100.", "r²SCAN relaxation, in the large cell: 58 s on 32 vCPUs (AMD EPYC).", "r²SCAN relaxation, in the large cell, 2 runs: 7 to 10 s each on one H100.", "PBE0 relaxation, in the main cell, 3 runs: 6 to 12 s each on one H100.", "PBE0 band edges, in the primitive cell (10 atoms): 13 s on 32 vCPUs (AMD EPYC)."]}